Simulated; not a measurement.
{"formula": "Rb3CePr2Se6", "space_group": "C2/m", "property": "relaxed structure and formation energy", "method": {"name": "r²SCAN+rVV10", "program": "our DFT code", "known_error": "On compounds with a large volume per atom in our tests, it missed measured formation enthalpies by 0.06 eV per atom and volumes by 1.7% on average. Its competing phases and elements may have used any of our builds. Put on one zero, their energies agreed within 0.13 meV per atom in nine of ten, but about one magnetic run in fifty ended in another state."}, "notes": ["A learned potential took the relaxation's first steps, and DFT finished it. No distortion of lower symmetry was looked for, except any that an order of spins or orbitals brings, so the crystal may be unstable against one.", "The hull is built from a list of measured and predicted phases of these elements, in the same method. Most of those were relaxed by a learned potential and then loosely by DFT, which in a few left the potential's cell as it was.", "A label such as Rb1 counts that element's sites, in the structure's order.", "The formation energy is relative to bcc Rb, fcc Ce, double hcp Pr and trigonal Se.", "Our list of phases has no other structure of this formula, so none was compared.", "Pr is calculated as trivalent, with its 4f electrons held in the core, so their moment and levels are left out. Its PAW file is pslibrary's, regenerated with an added f projector that was set by agreement with VASP.", "Holding 4f in the core leaves false steps in formation energy from one lanthanide to the next. The energy above the hull mostly cancels these steps. r²SCAN leaves the 4f electron of trivalent Ce at the Fermi level, which can make an insulator a metal. A partly filled 4f shell has several states in r²SCAN, and a calculation can end in one that is up to 0.1 eV per atom above the lowest. A frozen 4f shell overstates the lanthanides' contraction. In our r²SCAN tests against measured cells, insulators' volumes were typically 2% too large with Pr or Nd and 1 to 2% too small with Dy to Tm, against 0.5% too large with Y, La or Lu.", "r²SCAN+rVV10 can choose the wrong magnetic order, or give one to a crystal that really has none.", "The moment on Ce is the spin alone, without the orbital moment, which opposes the spin and is usually larger."], "caution": "Some of these results are doubtful; see the notes after them.", "structure": {"cell": {"a": 7.585, "b": 13.137, "c": 8.297, "beta": 107.74}, "sites": [["Rb", "2a", 0, 0, 0], ["Rb", "4g", 0, 0.3331, 0], ["Ce", "2d", 0, 0.5, 0.5], ["Pr", "4h", 0, 0.1666, 0.5], ["Se", "4i", 0.2353, 0, 0.7044], ["Se", "8j", 0.2346, 0.3336, 0.7044]], "relaxed_in": "r²SCAN+rVV10", "before_relaxation": {"source": "a calculated one from the Alexandria database", "space_group": "C2/m", "cell": {"a": 7.646, "b": 13.243, "c": 8.41, "beta": 107.64}, "sites": [["Rb", "2a", 0, 0, 0], ["Rb", "4g", 0, 0.3328, 0], ["Ce", "2d", 0, 0.5, 0.5], ["Pr", "4h", 0, 0.1666, 0.5], ["Se", "4i", 0.2352, 0, 0.7014], ["Se", "8j", 0.233, 0.334, 0.7011]]}}, "values": {"formation_energy_eV_per_atom": -2.017, "energy_above_hull_meV_per_atom": 0, "band_gap_eV": 0.87, "gap_is_direct": true, "least_direct_gap_eV": 0.87, "density_g_per_cm3": 4.86, "volume_Å3_per_atom": 32.81, "magnetic_order_without_the_4f_moments_of_Pr": "ferromagnetic", "kind_of_order_is_decided_in_this_method": false, "net_moment_without_the_4f_moments_of_Pr_μB_per_formula_unit": 1.0, "dimensions_of_bonding": 3, "is_polar": false, "nearest_neighbours_Å": {"Ce–Se": 3.0, "Pr–Se": 3.0, "Rb–Se": 3.44}, "neighbours": {"Rb1": "6 Se at 3.44 Å [RbSe₆ octahedron, angles 79 to 101°]", "Rb2": "6 Se at 3.44 Å [RbSe₆ octahedron, angles 79 to 101°]", "Ce": "6 Se at 3.00 Å [CeSe₆ octahedron, angles 86 to 94°]", "Pr": "6 Se at 3.00 Å [PrSe₆ octahedron, angles 86 to 94°]", "Se1": "1 Ce at 3.00 Å, 2 Pr at 3.00 Å and 3 Rb at 3.44 Å", "Se2": "1 Ce at 3.00 Å, 2 Pr at 3.00 Å and 3 Rb at 3.44 Å"}, "lowest_mixture_of_other_formulas": [{"formula": "RbPrSe2", "space_group": "R-3m", "share_of_atoms": 0.667, "formation_energy_eV_per_atom": -2.016, "structure_is_from": "the Materials Project"}, {"formula": "RbCeSe2", "space_group": "R-3m", "share_of_atoms": 0.333, "formation_energy_eV_per_atom": -2.017, "structure_is_from": "the Materials Project"}], "energy_above_that_mixture_meV_per_atom": -1}, "notes_on_the_results": {"notes": ["Through its 6 Se, Ce shares edges with 6 Pr. Through its 6 Se, Pr shares edges with 3 Ce and 3 Pr. That count leaves out Rb.", "The magnetic order is undecided, since the lowest states are too close to rank with confidence. The spins lie 7.6 Å or more apart and hardly couple, so they would be paramagnetic at all but the lowest temperatures.", "The band gap is direct, at the zone-boundary point k = (0, 1, 0). Both edges of the gap belong to the majority spin. The valence bands are as high at Γ, to within 0.01 eV. Here k is in the reciprocal axes of the conventional cell.", "Beside the open 4f shell of trivalent Ce, the gap in r²SCAN+rVV10 usually opens at the 4f levels, and one of this size was typically a third of HSE06's in our tests."]}, "run_times": {"relaxation_and_ground_state": ["The learned potential PET-OMat, first guess at the structure, which DFT may not use (12 atoms): 7 s on 4 vCPUs (Intel Xeon).", "Our DFT code, r²SCAN+rVV10 single point, 3 runs (12 atoms, spin-polarised): from 59 s (36 k-points, light settings) to 97 s (3×3×3 k-mesh) on 4 vCPUs (Intel Xeon), summing to 3.6 min.", "Our DFT code, r²SCAN+rVV10 single point, 8 runs (spin-polarised): from 21 s (12 atoms, 40 k-points, light settings) to 2.9 min (24 atoms, 50 k-points) on 16 vCPUs (Intel Xeon), summing to 7.0 min.", "Our DFT code, r²SCAN+rVV10 relaxation (12 atoms, 48 k-points, spin-polarised, 5 steps): 89 s on 16 vCPUs (Intel Xeon).", "Our DFT code, r²SCAN+rVV10 single point (12 atoms, 40 k-points, light settings): 16 s on 4 vCPUs (Intel Xeon).", "Our DFT code, r²SCAN+rVV10 single point, 2 runs (24 atoms, 18 k-points, spin-polarised, light settings): 35 to 37 s each on 16 vCPUs (Intel Xeon).", "Our DFT code, r²SCAN+rVV10 single point with band energies, 3 runs (12 atoms, 100 k-points, spin-polarised): from 50 s (bands at 33 k-points) to 1.7 min (bands at 120 k-points) on 16 vCPUs (Intel Xeon), summing to 3.6 min.", "Together these used 3.8 vCPU-hours."]}}